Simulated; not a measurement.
{"formula": "Ba2V3F12", "space_group": "P-1", "property": "electronic permittivity and Born charges", "method": {"name": "HSE06 perturbation theory, with the ions held, on the structure from r²SCAN+U (U = 1 eV on V), in its magnetic order", "program": "dft", "known_error": "In our tests of HSE06 on 15 magnetic insulators, beside four in which it gave no value or didn't finish, the electronic permittivity was typically 6% from the measured one, and no crystal's mean error was much over 10%, except in two compounds of Eu, whose values were 20 and 51% too high."}, "notes": ["The indices and the reflectance, at normal incidence, hold well below the gap and above the vibrations, and the polarisability is by Clausius and Mossotti's relation. A single permittivity is a mean over directions, and the single index and the reflectance follow from the mean electronic permittivity. The principal indices are listed lowest first, and the birefringence is their spread.", "Tensors have x along a and y in the plane of a and b, and a Born tensor is that of the atom at its site's listed position, with a row for each direction of the field. An element's sites are numbered in the structure's order.", "The structure's stability wasn't tested in HSE06.", "The remaining notes are on the crystal's structure and ground state.", "In our tests on five chlorides and bromides, the gap in r²SCAN with a U was up to 1.5 eV too narrow. We have tested no fluoride, whose gap may be several eV too narrow.", "r²SCAN+U can choose the wrong magnetic order, or give one to a crystal that really has none."], "caution": "Some of these results are doubtful; see the notes after them.", "values": {"electronic_permittivity": 3.62, "refractive_index": 1.9, "principal_refractive_indices": [1.552, 1.584, 2.441], "birefringence": 0.889, "reflectance_below_the_gap": 0.097, "electronic_polarisability_Å3_per_formula_unit": 26.1, "electronic_permittivity_tensor": [[2.65, -0.5, 0.63], [-0.5, 3.93, -1.64], [0.63, -1.64, 4.3]], "born_charges_e": [{"site": "Ba", "mean": 2.75, "tensor": [[2.76, 0.06, -0.09], [-0.23, 2.85, 0.06], [0.27, -0.01, 2.65]]}, {"site": "V1", "mean": 4.34, "tensor": [[3.29, 0.16, 1.13], [0.6, 3.86, -2.43], [-0.33, -0.41, 5.88]]}, {"site": "V2", "mean": 2.13, "tensor": [[2.27, 0.27, -0.18], [0.22, 2.14, 0.71], [-0.09, 0.69, 1.97]]}, {"site": "F1", "mean": -1.35, "tensor": [[-0.87, -0.21, -0.26], [-0.32, -1.91, 0.38], [-0.01, 0.17, -1.26]]}, {"site": "F2", "mean": -1.78, "tensor": [[-1.75, 0.33, -0.91], [1.42, -1.35, 0.94], [-1.92, 0.69, -2.25]]}, {"site": "F3", "mean": 0.22, "tensor": [[-0.98, -0.52, 0.58], [-0.39, 0.74, -1.55], [0.49, -1.76, 0.91]]}, {"site": "F4", "mean": -1.13, "tensor": [[-0.96, 0.55, 0.55], [-0.1, -2.87, -1.75], [0.16, 1.5, 0.44]]}, {"site": "F5", "mean": -1.8, "tensor": [[-1.05, 0.32, 0.18], [-0.98, -1.98, 1.32], [1.64, 1.23, -2.37]]}, {"site": "F6", "mean": -1.22, "tensor": [[-1.06, -0.86, -0.45], [0.08, 0.45, 1.11], [-0.37, -2.3, -3.04]]}]}, "structure": {"cell": {"a": 5.351, "b": 6.964, "c": 7.545, "alpha": 63.71, "beta": 69.87, "gamma": 73.81}, "sites": [["Ba", "2i", 0.2088, 0.2938, 0.2597], ["V", "1a", 0, 0, 0], ["V", "2i", 0.441, 0.7218, 0.3348], ["F", "2i", 0.0252, 0.7162, 0.012], ["F", "2i", 0.0943, 0.8849, 0.2576], ["F", "2i", 0.2502, 0.4643, 0.5417], ["F", "2i", 0.3051, 0.8495, 0.5419], ["F", "2i", 0.3869, 0.0118, 0.8483], ["F", "2i", 0.4774, 0.4125, 0.862]], "relaxed_in": "r²SCAN+U (U = 1 eV on V)", "starting_structure": "a guess, made by putting other elements into another crystal's structure, and relaxing or resizing it with learned potentials"}, "ground_state": {"method": "r²SCAN+U", "program": "dft", "energy_above_hull_meV_per_atom": 10, "magnetic_order": "ferromagnetic", "kind_of_order_is_decided_in_this_method": false}, "notes_on_the_results": {"notes": ["Where the gap without exact exchange is narrow or closed, as it is here, HSE06's electronic permittivity can be far off.", "The remaining notes are on the crystal's structure and ground state.", "The magnetic order is undecided, since the lowest states are too close to rank with confidence."]}, "run_times": {"this_property": ["HSE06 single point (17 atoms, 36 k-points, spin-polarised): 11 min on 16 vCPUs (Intel Xeon).", "HSE06 DFPT permittivity and Born charges with their ground state (17 atoms, 36 k-points, further k-points of its own for the field's response, spin-polarised): 17 min on 32 vCPUs (Intel Xeon).", "Together these used 12 vCPU-hours."]}}